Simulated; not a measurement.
{"material": "amorphous Si₇₂Y₂₈ oxynitride with 42% N", "family": "silicate glasses and oxynitrides", "design": {"base": "Si", "second": "Y", "second_percent": 28, "third": null, "third_percent": 0, "fourth": null, "fourth_percent": 0, "nitrogen": 42}, "nominal_atomic_percent": {"N": 25.45, "O": 35.14, "Si": 28.38, "Y": 11.04}, "method": "One cell of this glass, which learned potentials quenched from the melt and DFT then relaxed. One cell's values scatter about the glass's. Springs kept the hot anions from pairing. So fast a quench leaves more disorder than a real glass has, and the composition may really crystallise or unmix. VASP then calculated the cells in r²SCAN+rVV10 at one k-point, without spin. A cell counts as relaxed if no force is over 0.15 eV/Å. A learned potential proposes how the ions follow a strain or a field, and directions in which it slides are pinned. That can leave one cell's modulus a fifth too high. The moduli are Voigt's averages, an upper bound. Neighbours are counted within 1.32 times the cation's usual distance to its three nearest anions, and their means are over the cations. The mean bond length averages each kind of bond's median. The formation energy is from the elements' crystals and molecules, whose runs had their own cutoff and k-meshes, with no correction. The electrons' responses are plain r²SCAN's. The spectrum is of independent electrons on a finer mesh, with the empty bands raised by HSE06's shift. Tauc's line is fitted where α is 30,000 to 200,000 per cm, and no gap is given where it ends well below the cells' lowest transitions. The index is at 633 nm, from ε∞ in a finite field, with that spectrum's dispersion.", "check_against_measurements": {"summary": "Against measurements on dense films and bulk glasses of oxides and oxynitrides, this method's mean error, and its root-mean-square error in a change, were: density 1% low and 5% (45 cases); Young's modulus 18% low and 21% (29 cases); index 1% high and 3% (34 cases); dielectric constant κ 3% low and 37% (76 cases); Tauc gap 13% low and 23% (31 cases, and 1 with no value). Over amorphous materials of all sorts, they were 1% high and 2% for 50 bond lengths, and 1% high and 13% for 53 coordination numbers. No formation energy or thermal conductivity was compared.", "properties": {"density": {"bar": "met", "least_change_taken_as_resolved": "12%"}, "Young's modulus": {"bar": "missed, with an error in a change of 21% (23% among films), against a bar of 11% and 64% for predicting no change", "least_change_taken_as_resolved": "26%"}, "refractive index": {"bar": "missed, with an error in a change of 4.1% among films, against a bar of 3.5% and 19% for predicting no change", "least_change_taken_as_resolved": "7%"}, "dielectric constant κ": {"bar": "missed, with an error in a change of 37% (45% among films), against a bar of 15% and 90% for predicting no change", "least_change_taken_as_resolved": "45%"}, "Tauc gap": {"bar": "missed, with an error in a change of 23%, against a bar of 9% and 39% for predicting no change", "least_change_taken_as_resolved": "26%"}, "mean bond length": {"bar": "missed, with an error in a change of 2.7% among films, against a bar of 2% and 22% for predicting no change", "least_change_taken_as_resolved": "4%"}, "mean coordination number": {"bar": "missed, with an error in a change of 13% (15% among films), against a bar of 10% and 69% for predicting no change", "least_change_taken_as_resolved": "17%"}}}, "atoms_in_the_cell": {"N": 25, "O": 35, "Si": 28, "Y": 11}, "density_g_per_cm3": 3.581, "youngs_modulus_gpa": 122.351, "mean_coordination": 4.769, "mean_bond_length_angstrom": 1.971, "formation_energy_ev_per_atom": -2.375, "bulk_modulus_gpa": 95.322, "shear_modulus_gpa": 47.567, "failures": [], "structure_from_the_learned_potential": {"cubic_cell_side_angstrom": 10.761, "positions_angstrom": {"N": [[4.941, 0.439, 0.299], [4.841, 9.369, 2.989], [9.147, 10.399, 9.067], [4.36, 5.687, 7.342], [7.164, 10.456, 6.865], [3.847, 2.597, 8.904], [4.506, 8.729, 9.862], [3.692, 3.273, 0.919], [2.296, 10.743, 9.925], [2.003, 2.702, 4.633], [2.284, 9.768, 1.891], [6.016, 6.721, 3.442], [10.692, 6.519, 6.839], [8.225, 5.908, 7.836], [8.571, 1.426, 5.532], [4.596, 10.727, 8.293], [3.509, 1.756, 6.464], [4.02, 1.271, 2.803], [0.763, 1.167, 6.321], [6.997, 8.613, 4.726], [6.105, 2.284, 1.964], [3.342, 7.085, 1.366], [2.027, 7.737, 3.757], [6.132, 2.201, 7.104], [2.559, 10.437, 4.572]], "O": [[4.422, 8.166, 5.407], [8.694, 7.454, 2.791], [6.286, 8.136, 7.593], [9.272, 7.902, 10.65], [5.198, 3.612, 4.119], [1.501, 3.214, 9.927], [8.616, 0.252, 3.029], [0.59, 7.658, 1.55], [8.417, 6.291, 5.123], [1.632, 8.694, 6.441], [7.061, 4.06, 9.181], [10.202, 1.837, 9.831], [3.175, 5.139, 9.777], [8.701, 3.086, 7.781], [7.567, 4.691, 1.464], [5.544, 6.416, 0.03], [0.197, 8.636, 8.649], [0.027, 9.986, 0.375], [1.925, 5.614, 5.41], [8.518, 2.217, 0.691], [2.235, 7.068, 8.252], [1.791, 4.559, 7.59], [8.739, 8.337, 6.704], [10.716, 9.421, 4.543], [9.853, 4.53, 9.669], [7.354, 1.429, 9.371], [6.085, 1.074, 4.543], [3.177, 5.098, 3.38], [10.716, 3.914, 1.141], [10.467, 2.072, 3.842], [7.907, 10.502, 0.446], [10.608, 3.892, 5.932], [8.179, 2.903, 3.255], [1.224, 1.383, 1.366], [0.613, 5.369, 3.09]], "Si": [[6.977, 1.113, 5.961], [1.51, 10.74, 0.666], [7.163, 8.872, 6.378], [4.573, 1.83, 1.182], [7.583, 7.147, 3.969], [2.11, 8.043, 2.019], [2.977, 5.568, 8.226], [1.524, 9.05, 4.778], [3.963, 10.416, 9.896], [0.417, 2.495, 5.25], [8.896, 1.608, 3.902], [2.352, 1.172, 5.426], [5.344, 2.142, 3.545], [0.768, 5.107, 6.424], [3.478, 10.382, 3.067], [8.989, 6.698, 6.595], [5.36, 8.206, 4.099], [10.683, 3.28, 10.442], [7.214, 2.633, 8.319], [0.902, 7.718, 7.566], [8.64, 4.515, 8.591], [4.582, 1.597, 7.736], [3.181, 3.523, 10.104], [8.732, 0.951, 10.292], [9.961, 9.143, 9.895], [7.645, 3.11, 1.73], [1.896, 6.022, 3.803], [4.383, 7.519, 0.208]], "Y": [[6.522, 10.633, 2.11], [3.721, 4.069, 5.613], [9.628, 10.551, 6.72], [6.095, 6.082, 8.64], [9.809, 6.015, 1.405], [5.058, 5.243, 2.101], [1.776, 1.569, 8.403], [3.995, 8.532, 7.374], [6.72, 9.992, 9.18], [9.913, 9.286, 2.424], [1.694, 3.202, 2.428]]}}, "structure_relaxed_by_dft": {"cubic_cell_side_angstrom": 10.743, "positions_angstrom": {"N": [[4.923, 0.434, 0.292], [4.822, 9.34, 2.966], [9.128, 10.384, 9.05], [4.347, 5.706, 7.322], [7.149, 10.436, 6.845], [3.834, 2.599, 8.885], [4.518, 8.709, 9.856], [3.702, 3.276, 0.923], [2.281, 10.716, 9.898], [2.003, 2.712, 4.633], [2.256, 9.763, 1.893], [6.013, 6.699, 3.431], [10.668, 6.502, 6.842], [8.195, 5.905, 7.837], [8.572, 1.438, 5.523], [4.579, 10.698, 8.269], [3.529, 1.76, 6.432], [4.015, 1.264, 2.798], [0.77, 1.165, 6.316], [6.991, 8.597, 4.698], [6.105, 2.272, 1.955], [3.315, 7.067, 1.371], [2.003, 7.736, 3.75], [6.123, 2.202, 7.09], [2.558, 10.418, 4.565]], "O": [[4.406, 8.152, 5.378], [8.689, 7.436, 2.785], [6.276, 8.112, 7.565], [9.24, 7.869, 10.613], [5.202, 3.601, 4.107], [1.504, 3.234, 9.931], [8.612, 0.259, 3.02], [0.577, 7.647, 1.53], [8.413, 6.266, 5.117], [1.634, 8.677, 6.439], [7.037, 4.054, 9.186], [10.207, 1.825, 9.803], [3.19, 5.142, 9.765], [8.689, 3.091, 7.779], [7.545, 4.682, 1.441], [5.543, 6.406, 0.071], [0.191, 8.633, 8.633], [0.008, 9.966, 0.381], [1.918, 5.614, 5.412], [8.525, 2.22, 0.67], [2.218, 7.05, 8.263], [1.783, 4.54, 7.588], [8.726, 8.322, 6.689], [10.688, 9.419, 4.567], [9.841, 4.521, 9.665], [7.341, 1.426, 9.353], [6.092, 1.063, 4.532], [3.19, 5.102, 3.393], [10.678, 3.901, 1.163], [10.472, 2.059, 3.824], [7.891, 10.481, 0.444], [10.577, 3.89, 5.911], [8.183, 2.91, 3.238], [1.217, 1.4, 1.332], [0.622, 5.36, 3.086]], "Si": [[6.977, 1.12, 5.956], [1.494, 10.724, 0.655], [7.15, 8.857, 6.351], [4.568, 1.822, 1.175], [7.578, 7.119, 3.961], [2.091, 8.037, 2.007], [2.97, 5.56, 8.214], [1.52, 9.042, 4.78], [3.949, 10.392, 9.873], [0.415, 2.49, 5.247], [8.896, 1.616, 3.894], [2.359, 1.178, 5.416], [5.34, 2.127, 3.537], [0.762, 5.093, 6.418], [3.467, 10.361, 3.056], [8.968, 6.681, 6.594], [5.354, 8.181, 4.075], [10.665, 3.267, 10.446], [7.196, 2.634, 8.306], [0.896, 7.703, 7.563], [8.621, 4.517, 8.592], [4.569, 1.59, 7.723], [3.189, 3.524, 10.094], [8.724, 0.943, 10.261], [9.93, 9.126, 9.879], [7.639, 3.099, 1.715], [1.898, 6.021, 3.805], [4.376, 7.512, 0.235]], "Y": [[6.523, 10.595, 2.118], [3.734, 4.077, 5.597], [9.628, 10.52, 6.698], [6.07, 6.078, 8.65], [9.787, 6.012, 1.383], [5.072, 5.213, 2.097], [1.74, 1.584, 8.407], [3.991, 8.504, 7.345], [6.701, 9.966, 9.154], [9.904, 9.266, 2.444], [1.686, 3.208, 2.431]]}}, "run_times": ["melt and quench on the learned potential PET-MAD-S 1.6 (with VASP's single points, to correct its pressure), 6 runs (99 to 104 atoms): 6,205 to 6,941 s each on 4 vCPUs (AMD EPYC).", "r²SCAN+rVV10 relaxation in VASP, 6 runs (99 to 104 atoms): 302 to 977 s each on 16 vCPUs (AMD EPYC).", "r²SCAN response to a field in VASP, 4 runs (99 to 104 atoms): 652 to 1,578 s each on 16 vCPUs (AMD EPYC, Intel Xeon).", "r²SCAN+rVV10 force constants in VASP, 4 runs (99 to 104 atoms): 373 to 733 s each on 16 vCPUs (AMD EPYC).", "r²SCAN+rVV10 elastic constants in VASP, 6 runs (99 to 104 atoms): 564 to 1,020 s each on 16 vCPUs (AMD EPYC, Intel Xeon).", "HSE06 levels in VASP, 4 runs (99 to 104 atoms): 190 to 262 s each on 16 vCPUs (AMD EPYC).", "r²SCAN optical spectrum in VASP, 4 runs (99 to 104 atoms): 603 to 682 s each on 16 vCPUs (AMD EPYC, Intel Xeon)."]}